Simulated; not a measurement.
{"step": "Al(CH3)2BrCl* + ZrBr3* → Zr(CH3)Br3* + Al(CH3)BrCl*", "face": "D0₂₃-ZrAl₃(110)", "about": "Part of a network of reactions for the thermal atomic layer deposition of ZrAl3 on itself. The slab was cut from the crystal at rev-vdW-DF2's lattice (a = 4.007, c = 17.296 Å), and is 8.6 Å thick, with its lowest 57% of atoms held and Al outermost. In rev-vdW-DF2 it had the lowest surface energy of 26 endings of 5 low-index faces that aren't polar, each in its smallest cell, at chemical potentials midway between those of the film's equilibria with its two neighbouring solids. In rev-vdW-DF2's tests of this slab with Cl, CO and an adatom, a finer k-mesh than the energies' moved an energy of adsorption by up to 0.03 eV (1.9%), a wider cell (where the site was the same) by 0.01 eV (0.7%), and more held layers by 0.05 eV (3.6%), where the percentages are of those energies' mean size. The film is taken to be this form of the crystal, though it may grow in another, or be amorphous.", "method": "Plane-wave PAW DFT in our DFT code. rev-vdW-DF2 made the structures and vibrations, from starts that learned potentials proposed, and r²SCAN+rVV10, optB88-vdW and RPBE are single points on those structures. optB88-vdW is close kin to rev-vdW-DF2, so their agreement shows little, and RPBE has no dispersion, so it binds large fragments too weakly. A star marks what is adsorbed. Each fragment is alone in its cell on a clean face, where a film that grows is crowded and rough. Energies are electronic, with no zero-point energy unless they say so. The slab is Al66Zr18, with its lowest 48 atoms held, in a cell of 1.47 nm² by 27.5 Å, with a dipole correction. Its k-mesh is 2×2 shifted for structures and 3×3 shifted for energies, which are extrapolated from a Gaussian smearing of 0.2 eV. Each energy had a search for lower electronic states. rev-vdW-DF2's also tested for a magnet, and the other methods have spin only where it found one. Wavenumbers are with the slab held still, so by the reduced mass the stretch of a bond to one of its atoms is too low, by up to about half where that atom is much the lighter. Reactants and products are each at their lowest found, and apart, from runs that aren't among those timed here. Atoms count as bonded within 1.22 times the sum of their covalent radii plus 0.1 Å, and hollows of different stacking aren't told apart.", "search": "The learned potential PET-MAD began 18 scans and 40 guesses with the bonds half made, and refined the lowest, which it also tried at 24 other places. Another learned potential climbed from 32 copies of the lowest tops. DFT tried 2 of the lowest paths, and a lower one may exist. Moves between sites and conformers are taken to be faster than the step. One calculator jumped between all these structures, which is the likely cause of any warning on its trajectory's energy.", "known_errors": ["Against 15 barriers of small molecules on Ru, Rh, Ir and NiAl, derived from measurements (three are those of functionals that match molecular beams, one of them RPBE), the mean absolute error was 0.41 eV (46% of the mean size) in rev-vdW-DF2, 0.50 (55%) in r²SCAN+rVV10, 0.35 (39%) in optB88-vdW and 0.16 (18%) in RPBE. On average rev-vdW-DF2 put the 7 from the gas 0.56 eV (77%) too low, the 5 splittings on the surface 0.29 eV (31%) too low and the 3 recombinations 0.28 eV (22%) too high. In rev-vdW-DF2, 29 differences between them of over 0.2 eV (0.87 on average) were 58% off, and 86% had the right sign. So rev-vdW-DF2 missed our pass mark (0.2 eV and 25%, with differences under 50% off and 85% right in sign). RPBE met it. Trends between faces are barely tested. No measured case had a halogen, a precursor or a large ligand, or was on Mo or a silicide.", "In all 26 whole reactions that were checked against tabulated enthalpies (of metal halides, carbonyls and RuO₄), all four methods put the way from the gaseous precursor to the film too far uphill, by a mean 1.6 to 1.9 eV a molecule (47% to 57% of the mean size). Their spread doesn't show this error, and how it's shared among the steps is unknown.", "A random 162 steps were searched again on PET-MAD alone, about three times as hard and from another seed. In rev-vdW-DF2 its top was over 0.1 eV lower (about 14% of a typical barrier) in 24, and that much higher in 11. Only 10 of the lower ones were converged saddles that lead to the products, and those were at most 0.5 eV lower.", "As a test of the program alone, VASP made r²SCAN+rVV10 single points on the same structures for 1099 steps of smaller fragments without spin. Its barriers differed from our DFT code's by a mean 0.004 eV (0.6% of their mean size), and by at most 0.03."], "outcome": "The top is a saddle that was converged on DFT's forces, with a negative curvature along its mode. DFT relaxations from its two sides gave the structures before and after it. Those could stop at 0.05 eV/Å, so either may be a shelf and no true minimum.", "top_above_the_reactants_eV": {"r²SCAN+rVV10": 1.33, "optB88-vdW": 1.44, "RPBE": 1.83}, "reaction_energy_eV": {"rev-vdW-DF2": -0.91, "r²SCAN+rVV10": -1.04, "optB88-vdW": -0.77, "RPBE": -0.52, "range": "0.52 eV, 64% of their mean size (0.27 eV without RPBE)", "signs": "agree"}, "rates": {"about": "By transition-state theory, at kT/h over the highest in free energy of the top and the two sides, with no tunnelling, diffusion or count of equivalent paths. Where two fragments meet, a constant is per site, and is to be multiplied by both coverages. The adsorbate's atoms vibrate harmonically on a rigid slab, with imaginary modes and those under 50 cm⁻¹ raised to that, which understates the entropy of what is loosely bound.", "°C": [200, 300, 400], "forward": {"rev-vdW-DF2_zero_point_change_to_the_top_eV": -0.05, "rev-vdW-DF2_prefactor_over_the_top_at_300_°C_per_s": "1.1e+12", "log10_rate_constant_per_s": {"rev-vdW-DF2": [-2.0, 0.5, 2.2], "r²SCAN+rVV10": [-1.6, 0.8, 2.5], "optB88-vdW": [-2.8, -0.2, 1.6], "RPBE": [-7.0, -3.6, -1.3], "range": [5.4, 4.4, 3.8], "range_without_RPBE": [1.2, 1.0, 0.9]}}, "backward": {"rev-vdW-DF2_zero_point_change_to_the_top_eV": -0.03, "rev-vdW-DF2_prefactor_over_the_top_at_300_°C_per_s": "1.9e+13", "log10_rate_constant_per_s": {"rev-vdW-DF2": [-10.6, -6.4, -3.5], "r²SCAN+rVV10": [-11.7, -7.3, -4.2], "optB88-vdW": [-10.0, -5.9, -3.0], "RPBE": [-11.5, -7.1, -4.1], "range": [1.7, 1.4, 1.2], "range_without_RPBE": [1.7, 1.4, 1.2]}}}, "in_rev-vdW-DF2": {"apart": {"Al(CH3)2BrCl*": "Br to 1 Al; Cl to 1 Al", "ZrBr3*": "Zr to 4 Al and 1 Zr; Br to 1 Al (×3)", "Al(CH3)BrCl*": "Al to 4 Al and 1 Zr; Br to 1 Al; Cl to 1 Al", "Zr(CH3)Br3*": "Zr to 4 Al and 1 Zr; Br to 1 Al (×3); C to 1 Al"}, "along_the_path": {"before": {"eV_against_the_top_on_the_structures_mesh": -1.38, "parting_Al1–C7_Å": 1.95, "forming_C7–Zr12_Å": 4.49, "bonded": "Br to 1 Al (×3); Cl to 1 Al; Zr to 5 Al"}, "top": {"eV_against_the_top_on_the_structures_mesh": 0.0, "parting_Al1–C7_Å": 2.36, "forming_C7–Zr12_Å": 2.86, "bonded": "Br to 1 Al (×4); C to 1 Al; Cl to 1 Al; Zr to 5 Al"}, "after": {"eV_against_the_top_on_the_structures_mesh": -1.07, "parting_Al1–C7_Å": 4.67, "forming_C7–Zr12_Å": 2.42, "bonded": "Br to 1 Al (×2); C to 1 Al; Cl to 1 Al; Zr to 5 Al"}}, "at_the_top": {"bonds_to_the_slab_Å": {"Br2–Al(s)": [2.57], "C7–Al(s)": [2.3], "Cl11–Al(s)": [2.45], "Zr12–Al(s)": [2.85, 2.91, 2.95, 3.1, 3.25], "Br13–Al(s)": [2.89], "Br14–Al(s)": [2.64], "Br15–Al(s)": [2.77]}, "own_bonds_Å": {"Al1–Br2": 2.54, "Al1–C3": 1.97, "Al1–C7": 2.36, "Al1–Cl11": 2.32, "C7–Zr12": 2.86, "Zr12–Br13": 2.63, "Zr12–Br14": 2.68, "Al1–Br15": 2.63, "Zr12–Br15": 2.79}, "bader_charge_e": -1.59, "bader_charges_e": {"Al1": 2.22, "Br2": -0.8, "C3": -0.69, "C7": -0.87, "Cl11": -0.87, "Zr12": 1.39, "Br13": -0.63, "Br14": -0.68, "Br15": -0.75}, "work_function_eV": {"clean": 4.21, "with_it": 4.41}, "largest_move_of_a_slab_atom_Å": 0.28, "wavenumbers_cm-1": "202i 19i 30 34 45 47 54 59 64 73 78 84 93 105 117 124 132 146 163 166 175 198 203 208 242 261 292 304 476 508 614 680 689 1189 1218 1356 1382 1400 1410 2797 2870 2935 2952 3008 3017", "structure_Å": "Al1 0.00 0.00 2.76; Br2 0.09 2.53 2.49; C3 0.00 -0.18 4.71; H4 -0.01 0.82 5.18; H5 0.88 -0.72 5.09; H6 -0.91 -0.71 5.05; C7 0.16 -2.28 2.17; H8 0.67 -3.27 2.10; H9 0.29 -2.08 3.25; H10 -0.90 -2.58 2.05; Cl11 -2.28 0.05 2.30; Zr12 2.91 -2.61 1.48; Br13 2.65 -4.86 2.81; Br14 5.33 -2.34 2.63; Br15 2.62 -0.01 2.47; Al(s) -0.63 2.97 0.06; Al(s) 0.35 -1.87 -0.09; Al(s) -2.60 0.93 0.04; Al(s) 2.93 -2.50 -1.37; Al(s) 3.50 -5.07 0.05; Al(s) 5.48 -3.05 0.10; Al(s) 2.36 0.07 -0.28"}}, "notes": ["Past the top further bonds part, to give Al(CH3)Br2Cl* + Zr(CH3)Br2*, so the path doesn't end at the equation's products, and any backward rate follows only from detailed balance."], "run_times": ["a search for a fragment's poses with the learned potential PET-MAD (95 atoms): 859 s on 16 vCPUs (AMD EPYC).", "a search for a step's saddles with the learned potential PET-MAD (99 atoms): 3,584 s on 16 vCPUs (AMD EPYC).", "rev-vdW-DF2 search for a saddle and its ends in our DFT code, with the learned potential PET-MAD choosing the steps (99 atoms): 4,538 s on 16 vCPUs (Intel Xeon).", "rev-vdW-DF2 relaxation of a slab in our DFT code (84 atoms): 34 s on 16 vCPUs (Intel Xeon).", "rev-vdW-DF2 single point on a slab in our DFT code, with a search for lower electronic states, 3 runs (84 to 99 atoms): 20 to 353 s each on 16 vCPUs (AMD EPYC, Intel Xeon).", "r²SCAN+rVV10 single point on a slab in our DFT code, with a search for lower electronic states, 2 runs (84 to 99 atoms): 112 to 332 s each on 16 vCPUs (AMD EPYC, Intel Xeon).", "optB88-vdW single point on a slab in our DFT code, with a search for lower electronic states, 2 runs (84 to 99 atoms): 40 to 71 s each on 16 vCPUs (AMD EPYC).", "RPBE single point on a slab in our DFT code, with a search for lower electronic states, 2 runs (84 to 99 atoms): 30 to 102 s each on 16 vCPUs (AMD EPYC, Intel Xeon).", "searches for saddles and their ends with a learned potential, and not DFT (99 atoms): 43 s on one shared H100.", "rev-vdW-DF2 force constants of an adsorbate by finite differences in our DFT code, 3 runs (99 atoms): 517 to 763 s each on 16 vCPUs (AMD EPYC)."]}